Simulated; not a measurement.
{"formula": "Ba2MgAsP", "space_group": "Cmc2_1", "property": "refractive index and optical absorption", "method": {"name": "r²SCAN+rVV10 by independent particles, moved to HSE06's gap, without excitons, local fields, phonons or spin–orbit coupling", "program": "dft", "known_error": "In our tests on 54 crystals with direct gaps over 1.2 eV, it missed the refractive index measured below the gap by 3% on average, while Abbe numbers were about a quarter too high, and absorption near the edge was often only half the measured."}, "notes": ["The onsets share the error of HSE06's gap. In our tests on 150 semiconductors to which it gave 1 to 4 eV, HSE06 missed the measured gap by 0.3 eV on average, and was up to about 1 eV too narrow in ionic ones.", "Coordinates of k are in the reciprocal axes of the conventional cell.", "The remaining notes are on the crystal's structure and ground state.", "The gap in r²SCAN+rVV10 is typically 20 to 30% too narrow, by our tests."], "caution": "Some of these results are doubtful; see the notes after them.", "structure": {"cell": {"a": 4.539, "b": 17.186, "c": 7.99}, "sites": [["Ba", "4a", 0, 0.0417, 0], ["Ba", "4a", 0, 0.2008, 0.3191], ["Mg", "4a", 0, 0.4087, 0.1383], ["As", "4a", 0, 0.1686, 0.7116], ["P", "4a", 0, 0.4466, 0.8044]], "relaxed_in": "r²SCAN+rVV10", "starting_structure": "a calculated one, made by putting other elements into a structure from the Materials Project or the Crystallography Open Database and relaxing it with the learned potential PET-OMat"}, "values": {"refractive_index_at_long_wavelengths": 2.79, "electronic_permittivity": 7.78, "refractive_index_at_589_nm": 3.37, "refractive_index_at_589_nm_by_polarisation": {"along a": 3.36, "along b": 3.32, "along c": 3.44}, "birefringence_at_long_wavelengths": 0.085, "birefringence_at_589_nm": 0.115, "abbe_number": null, "onset_of_direct_absorption_at_1_per_μm_eV": 1.85, "onset_above_band_gap_eV": 0.25, "onset_of_direct_absorption_at_10_per_μm_eV": 2.39, "direct_absorption_at_589_nm_per_μm": 3.9, "efficiency_of_an_ideal_solar_cell_0.5_μm_thick_by_direct_absorption_percent": 20.9}, "ground_state": {"method": "r²SCAN+rVV10", "program": "dft", "energy_above_hull_meV_per_atom": 9, "magnetic_order": "none"}, "notes_on_the_results": {"notes": ["Every transition is moved up by 0.32 eV, which makes the least direct gap 1.83 eV, as in HSE06. The band gap in HSE06 is 1.59 eV, and without phonons nothing is absorbed between the two.", "The transition across r²SCAN+rVV10's least direct gap, at the zone-boundary point k = (0, 1, 0), is weak: its Kane energy 2|p|²/m is 0.45 eV, as a mean over polarisations (1.4 along a, 0.00 along b and 0.00 along c). The first transition at that point whose mean Kane energy is 1 eV or more lies 0.50 eV higher.", "Some polarisation reaches 1 per μm at 1.83 eV, and at 2.02 eV all of them do, a spread of 0.19 eV. By axis, it is first reached at 1.83 eV along a, 2.02 eV along b and 1.93 eV along c.", "Up to 9 eV, the mean ε₂, smoothed by 0.1 eV, has a peak of 12 at 4.6 eV.", "Light of 589 nm lies above the direct gap, so the index there is the real part of a complex one, which we haven't tested and which can change fast with the wavelength. The mean index rises by 0.5220 from 656 to 486 nm, for an Abbe number of 4.5, which doesn't count, since the crystal absorbs at or near those wavelengths.", "Sunlight (AM1.5G) offers 25.7 mA/cm² above the band gap of 1.59 eV, of which a film 500 nm thick on a mirror, with no reflection at its front, absorbs 17.7 by direct transitions. With only the radiative loss of a perfect absorber with that gap, a film's efficiency would be 20.9%."]}, "run_times": {"this_property": ["HSE06 single point with band energies (10 atoms, 48 k-points, bands at 2 k-points): 22 s on 16 vCPUs (AMD EPYC).", "r²SCAN+rVV10 single point with independent-particle optics (10 atoms, 48 k-points, 125 bands, k·p interpolation between the k-points): 57 s on 4 vCPUs (AMD EPYC).", "r²SCAN+rVV10 single point with independent-particle optics (10 atoms, 48 k-points, 1 k-point for the optics, 40 empty bands): 34 s on 4 vCPUs (AMD EPYC).", "Together these used 12 vCPU-minutes."]}}